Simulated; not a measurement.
{"formula": "Ag2InGaS4", "space_group": "I-4", "property": "point defect", "of": {"defect": "Cr on Ga's site"}, "method": {"name": "DD-RSH-CAM supercell at one k-point, with the atoms held where r²SCAN left them after a search in PBEsol, and corrected for its size", "program": "Our DFT code for the hybrid's energies, with VASP 6.6.1 for the search and the defect's orbitals, our DFT code for the band gap and the permittivities, and pydefect 0.10.1 for the correction", "known_error": "Only four levels of V to Ni in semiconductors were checked, which were 0.5 eV from measured ones on average and up to 1.2. Those checks against measurement, and any on this hybrid's levels in the notes, took its energies from VASP, and weren't repeated with our DFT code's, which are used here."}, "notes": ["Charges from +3 to −3 were calculated, in a supercell of 48 atoms whose images lie 10.7 Å apart. There, at one mean-value k-point, away from Γ, VASP relaxed 35 defect structures with PBEsol, and then, with r²SCAN, the best at each charge that the defect held. A relaxation stops, often at its first step in the second functional, once it is predicted to gain under 4 meV more in the first or 8 meV in the second, and that gain is counted. One that runs out of steps may have up to 50 meV left. The size correction (after Kumagai and Oba) uses a static permittivity of 9.3 to 9.5 by axis.", "Where Cr has a partly filled d or f shell, its levels are less sure, since its structures and spins come from semilocal functionals, and a hybrid too can misplace such a shell.", "Only the nearest neighbours are listed, so longer bonds may be left out.", "The remaining notes are on the crystal's structure and ground state.", "r²SCAN puts Cu's and Ag's filled d levels too high, so such a compound's gap is typically 0.6 to 1.1 eV too narrow, and can close."], "structure": {"cell": {"a": 5.823, "c": 10.873}, "sites": [["Ag", "2a", 0, 0, 0], ["Ag", "2c", 0, 0.5, 0.25], ["In", "2b", 0, 0, 0.5], ["Ga", "2d", 0, 0.5, 0.75], ["S", "8g", 0.2244, 0.2653, 0.6316]], "relaxed_in": "r²SCAN", "starting_structure": "a calculated one from the Materials Project"}, "values": {"host_band_gap_eV": 2.35, "stable_charges": [1, 0, -1], "transition_levels": [{"charges": "+1/0", "above_valence_band_eV": 0.15, "below_conduction_band_eV": 2.2}, {"charges": "0/-1", "above_valence_band_eV": 1.47, "below_conduction_band_eV": 0.88}]}, "ground_state": {"method": "r²SCAN", "program": "our DFT code", "energy_above_hull_meV_per_atom": 0, "magnetic_order": "none"}, "notes_on_the_results": {"notes": ["VASP then ran DD-RSH-CAM on six of the defect's structures and on the perfect cell, with the atoms held. Those are the states that were stable in r²SCAN or might become so, with any other spin that lay lowest in PBEsol but that neither of the two could hold, and the hybrid hasn't tested any other charge. The valence-band top is the perfect cell's highest level, moved by r²SCAN's step from its k-point to the true top, and the gap of 2.3 eV is DD-RSH-CAM's by our DFT code. DD-RSH-CAM's share of exact exchange falls from 100% at short range to 16% at long range, which is the inverse of the crystal's electronic permittivity, and is half way between at 0.4 Å. Our DFT code then ran each of VASP's DD-RSH-CAM supercells again, with its own PAW files, starting from VASP's spins, and sought no other spin. The hybrid's energies and forces, the potentials for its size corrections and the perfect cell's levels are all our DFT code's. VASP's runs give only the shapes and heights of the defect's orbitals, which decide whether a state counts, and the atoms' shares of the spin.", "As the Fermi level rises through the gap, the defect's charge goes from +1 to 0, then −1. (+1/0) lies 0.15 eV above the valence-band top and 2.20 eV below the conduction-band bottom. (0/−1) lies 1.47 eV above the valence-band top and 0.88 eV below the conduction-band bottom.", "Counting from the valence-band top, the study from r²SCAN's energies, in HSE06's gap of 1.8 eV, has (+1/0) at 0.81 eV; (0/−1) at 1.72 eV. That puts (+1/0) 1.02 eV and (0/−1) 0.11 eV below HSE06's conduction-band bottom.", "At a charge of +1, with two unpaired electrons and 76% of the atoms' spin on one Cr, it has 4 S at 2.22 Å, where Ga had 4 S at 2.29 Å. At a charge of 0, with three unpaired electrons and 91% of the atoms' spin on one Cr, it has 4 S at 2.29 Å, where Ga had 4 S at 2.29 Å. At a charge of −1, with four unpaired electrons and 96% of the atoms' spin on one Cr, it has 4 S at 2.36 Å, where Ga had 4 S at 2.29 Å.", "In DD-RSH-CAM some of the charge is in a band at a charge of +3 and −3, so those are left out."]}, "run_times": {"this_property": ["Our DFT code, r²SCAN DFPT permittivity and Born charges with their ground state (8 atoms, 128 k-points, 9×9×9 k-mesh for the density and further k-points of its own for the field's response): 3.5 min on 4 vCPUs (Intel Xeon Platinum 8488C).", "Our DFT code, RPA@r²SCAN dielectric matrix at one q-point with its ground state (8 atoms, 4 k-points, 769 empty bands, 150 eV screening cutoff): 17 s on 16 vCPUs (AMD EPYC).", "Our DFT code, DD-RSH-CAM single point (8 atoms, 75 k-points): 41 s on 16 vCPUs (AMD EPYC).", "Our DFT code, r²SCAN single point (8 atoms, 4×4×4 k-mesh): 6 s on 4 vCPUs (AMD EPYC).", "Our DFT code, HSE06 single point (8 atoms, 75 k-points): 30 s on 16 vCPUs (AMD EPYC).", "Our DFT code, r²SCAN single point with band energies (8 atoms, 5×5×5 k-mesh, bands at 4 k-points): 7 s on 4 vCPUs (AMD EPYC).", "Our DFT code, r²SCAN DFPT Γ-point phonons, permittivity and Born charges with their ground state (8 atoms, 128 k-points, 9×9×9 k-mesh for the density and further k-points of its own for the field's response): 80 s on 16 vCPUs (AMD EPYC).", "pydefect, finite-size charge corrections, 49 runs: 1 to 3 s each on 4 vCPUs, summing to 2.0 min.", "Our DFT code, DD-RSH-CAM single point of a supercell, 7 runs (48 atoms, 1 k-point): from 63 s to 16 min (spin-polarised) on 4 vCPUs (Intel Xeon), summing to 61 min.", "Its runs, timed or not, include those on the perfect crystal, and the semilocal search for the defect's structures."]}}